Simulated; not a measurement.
{"step": "PH2* → PH* + H*", "face": "NiSi₂(111)", "about": "Part of a network of reactions for the thermal atomic layer deposition of NiSi2 on itself. The slab was cut from the crystal at rev-vdW-DF2's lattice (a = 5.437 Å), and is 10.9 Å thick, with its lowest 50% of atoms held and Si outermost. In rev-vdW-DF2 it had the lowest surface energy of 18 endings of 9 low-index faces that aren't polar, each in its smallest cell, at chemical potentials midway between those of the film's equilibria with its two neighbouring solids. In rev-vdW-DF2's tests of this slab with Cl, CO and an adatom, a finer k-mesh than the energies' moved an energy of adsorption by up to 0.02 eV (2.5%), a wider cell (where the site was the same) by 0.009 eV (1.1%), and more held layers by 0.01 eV (1.2%), where the percentages are of those energies' mean size.", "method": "Plane-wave PAW DFT in our DFT code. rev-vdW-DF2 made the structures and vibrations, from starts that learned potentials proposed, and r²SCAN+rVV10, optB88-vdW and RPBE are single points on those structures. optB88-vdW is close kin to rev-vdW-DF2, so their agreement shows little, and RPBE has no dispersion, so it binds large fragments too weakly. A star marks what is adsorbed. Each fragment is alone in its cell on a clean face, where a film that grows is crowded and rough. Energies are electronic, with no zero-point energy unless they say so. The slab is Ni36Si72, with its lowest 54 atoms held, in a cell of 1.15 nm² by 27.5 Å, with a dipole correction. Its k-mesh is 2×2 shifted for structures and 3×3 shifted for energies, which are extrapolated from a Gaussian smearing of 0.2 eV. Each energy had a search for lower electronic states. rev-vdW-DF2's also tested for a magnet, and the other methods have spin only where it found one. Wavenumbers are with the slab held still, so by the reduced mass the stretch of a bond to one of its atoms is too low, by up to about half where that atom is much the lighter. Reactants and products are each at their lowest found, and apart, from runs that aren't among those timed here. Atoms count as bonded within 1.22 times the sum of their covalent radii plus 0.1 Å, and hollows of different stacking aren't told apart.", "search": "The learned potential PET-MAD began 18 scans and 40 guesses with the bonds half made, and refined the lowest, which it also tried at 24 other places. Another learned potential climbed from 32 copies of the lowest tops. DFT tried 3 of the lowest paths, and a lower one may exist. Moves between sites and conformers are taken to be faster than the step. One calculator jumped between all these structures, which is the likely cause of any warning on its trajectory's energy.", "known_errors": ["Against 15 barriers of small molecules on Ru, Rh, Ir and NiAl, derived from measurements (three are those of functionals that match molecular beams, one of them RPBE), the mean absolute error was 0.41 eV (46% of the mean size) in rev-vdW-DF2, 0.50 (55%) in r²SCAN+rVV10, 0.35 (39%) in optB88-vdW and 0.16 (18%) in RPBE. On average rev-vdW-DF2 put the 7 from the gas 0.56 eV (77%) too low, the 5 splittings on the surface 0.29 eV (31%) too low and the 3 recombinations 0.28 eV (22%) too high. In rev-vdW-DF2, 29 differences between them of over 0.2 eV (0.87 on average) were 58% off, and 86% had the right sign. So rev-vdW-DF2 missed our pass mark (0.2 eV and 25%, with differences under 50% off and 85% right in sign). RPBE met it. Trends between faces are barely tested. No measured case had a halogen, a precursor or a large ligand, or was on Mo or a silicide.", "A random 162 steps were searched again on PET-MAD alone, about three times as hard and from another seed. In rev-vdW-DF2 its top was over 0.1 eV lower (about 14% of a typical barrier) in 24, and that much higher in 11. Only 10 of the lower ones were converged saddles that lead to the products, and those were at most 0.5 eV lower.", "As a test of the program alone, VASP made r²SCAN+rVV10 single points on the same structures for 1099 steps of smaller fragments without spin. Its barriers differed from our DFT code's by a mean 0.004 eV (0.6% of their mean size), and by at most 0.03."], "outcome": "The top is a saddle that was converged on DFT's forces, with a negative curvature along its mode. DFT relaxations from its two sides gave the structures before and after it. Those could stop at 0.05 eV/Å, so either may be a shelf and no true minimum.", "top_above_the_reactants_eV": {"rev-vdW-DF2": 0.76, "r²SCAN+rVV10": 0.88, "optB88-vdW": 0.86, "RPBE": 0.88, "range": "0.12 eV, 14% of their mean size (0.12 eV without RPBE)"}, "reaction_energy_eV": {"rev-vdW-DF2": -0.15, "r²SCAN+rVV10": -0.18, "optB88-vdW": -0.11, "RPBE": -0.08, "range": "0.10 eV, 77% of their mean size (0.07 eV without RPBE)", "signs": "agree"}, "rates": {"about": "By transition-state theory, at kT/h over the highest in free energy of the top and the two sides, with no tunnelling, diffusion or count of equivalent paths. Where two fragments meet, a constant is per site, and is to be multiplied by both coverages. The adsorbate's atoms vibrate harmonically on a rigid slab, with imaginary modes and those under 50 cm⁻¹ raised to that, which understates the entropy of what is loosely bound.", "°C": [200, 300, 400], "forward": {"rev-vdW-DF2_zero_point_change_to_the_top_eV": -0.06, "rev-vdW-DF2_prefactor_over_the_top_at_300_°C_per_s": "1.1e+12", "log10_rate_constant_per_s": {"rev-vdW-DF2": [4.5, 5.9, 6.8], "r²SCAN+rVV10": [3.3, 4.8, 5.9], "optB88-vdW": [3.5, 5.0, 6.1], "RPBE": [3.3, 4.8, 5.9], "range": [1.2, 1.1, 0.9], "range_without_RPBE": [1.2, 1.1, 0.9]}}, "backward": {"rev-vdW-DF2_zero_point_change_to_the_top_eV": -0.03, "rev-vdW-DF2_prefactor_over_the_top_at_300_°C_per_s": "6.5e+12", "log10_rate_constant_per_s": {"rev-vdW-DF2": [3.3, 5.0, 6.2], "r²SCAN+rVV10": [1.8, 3.8, 5.1], "optB88-vdW": [2.8, 4.5, 5.8], "RPBE": [2.9, 4.6, 5.9], "range": [1.5, 1.2, 1.1], "range_without_RPBE": [1.5, 1.2, 1.1]}}}, "in_rev-vdW-DF2": {"apart": {"PH2*": "P to 1 Si", "H*": "H to 1 Si", "PH*": "P to 1 Ni and 2 Si"}, "along_the_path": {"before": {"eV_against_the_top_on_the_structures_mesh": -0.24, "parting_P1–H2_Å": 1.42, "bonded": "P to 1 Ni and 1 Si"}, "top": {"eV_against_the_top_on_the_structures_mesh": 0.0, "parting_P1–H2_Å": 1.55, "bonded": "P to 1 Ni and 2 Si"}, "after": {"eV_against_the_top_on_the_structures_mesh": -0.95, "parting_P1–H2_Å": 3.26, "bonded": "P to 1 Ni and 2 Si; H to 1 Si"}}, "at_the_top": {"bonds_to_the_slab_Å": {"P1–Ni(s)": [2.31], "P1–Si(s)": [2.59, 2.63]}, "own_bonds_Å": {"P1–H2": 1.55, "P1–H3": 1.45}, "bader_charge_e": -0.26, "bader_charges_e": {"P1": 0.47, "H2": -0.32, "H3": -0.41}, "work_function_eV": {"clean": 4.74, "with_it": 4.74}, "d_band_centre_of_the_bonded_atoms_when_clean_eV": -2.67, "largest_move_of_a_slab_atom_Å": 0.14, "wavenumbers_cm-1": "329i 141 153 256 522 671 1011 1570 2157", "structure_Å": "P1 0.00 0.00 1.61; H2 0.76 1.33 1.82; H3 -1.22 0.77 1.67; Ni(s) 0.40 -0.24 -0.65; Si(s) -1.57 -1.47 0.09; Si(s) 0.42 2.00 0.03"}}, "run_times": ["a search for a fragment's poses with the learned potential PET-MAD (111 atoms): 202 s on 16 vCPUs (AMD EPYC).", "a search for a step's saddles with the learned potential PET-MAD (111 atoms): 1,124 s on 16 vCPUs (AMD EPYC).", "rev-vdW-DF2 search for a saddle and its ends in our DFT code, with the learned potential PET-MAD choosing the steps (111 atoms): 1,188 s on 16 vCPUs (Intel Xeon).", "rev-vdW-DF2 relaxation of a slab in our DFT code (108 atoms): 33 s on 16 vCPUs (AMD EPYC).", "rev-vdW-DF2 single point on a slab in our DFT code, with a search for lower electronic states, 3 runs (108 to 111 atoms): 26 to 427 s each on 16 vCPUs (AMD EPYC, Intel Xeon).", "r²SCAN+rVV10 single point on a slab in our DFT code, with a search for lower electronic states, 2 runs (108 to 111 atoms): 128 to 262 s each on 16 vCPUs (AMD EPYC, Intel Xeon).", "optB88-vdW single point on a slab in our DFT code, with a search for lower electronic states, 2 runs (108 to 111 atoms): 47 to 61 s each on 16 vCPUs (AMD EPYC).", "RPBE single point on a slab in our DFT code, with a search for lower electronic states, 2 runs (108 to 111 atoms): 45 to 99 s each on 16 vCPUs (AMD EPYC, Intel Xeon).", "searches for saddles and their ends with a learned potential, and not DFT (111 atoms): 13 s on one shared H100.", "rev-vdW-DF2 force constants of an adsorbate by finite differences in our DFT code (111 atoms): 377 s on 16 vCPUs (Intel Xeon)."]}